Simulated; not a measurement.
{"formula": "MgZnSe2", "space_group": "P-4m2", "property": "core-level binding energy in X-ray photoemission", "of": {"line": "Se 3d5/2"}, "method": {"name": "HSE06 without the valence electrons' spin–orbit coupling, with a core electron taken out of one atom in a supercell of 32 atoms, and the valence electrons relaxed (ΔSCF)", "program": "dft", "known_error": "In our tests without moments, this calculation in HSE06 put 15 measured lines of elements past Ti too low by 0.4 to 2.8 eV, so only differences between one element's crystals should be set against measurements."}, "notes": ["The hole leaves the supercell charged. The DFT code adds 0.43 eV for its periodic images, with the electrons' permittivity of 5.1 to 5.3 that it gives in r²SCAN.", "Counted from the valence band's top, an energy tells as much of that top as of the atom's charge, and a spectrum that is counted from the Fermi level would lie higher.", "The energies are the calculation's own, with no measured line to set their scale. In the supercell, the DFT code's search for a lower state of the electrons was off. Satellites, vibrations and surfaces are left out.", "The remaining notes are on the crystal's structure and ground state.", "The gap in r²SCAN+rVV10 is typically 20 to 30% too narrow, by our tests."], "caution": "The crystal's structure or ground state is in some doubt; see the notes after the results.", "structure": {"cell": {"a": 4.08, "c": 5.817}, "sites": [["Mg", "1a", 0, 0, 0], ["Zn", "1c", 0.5, 0.5, 0.5], ["Se", "2g", 0, 0.5, 0.2629]], "relaxed_in": "r²SCAN+rVV10", "starting_structure": "an ordered model of a disordered alloy, made by putting other elements into a structure from the Materials Project or the Crystallography Open Database and relaxing it with the learned potential PET-OMat"}, "values": {"binding_energy_from_the_valence_band_top_eV": 52.11, "counted_from": "the valence band's top"}, "ground_state": {"method": "r²SCAN+rVV10", "program": "dft", "energy_above_hull_meV_per_atom": 30, "magnetic_order": "none"}, "notes_on_the_results": {"notes": ["The same calculation in plain r²SCAN gives 53.46 eV. Part of that difference is the core's own, and alike in all of the element's crystals.", "The remaining notes are on the crystal's structure and ground state.", "Another structure of this formula, one from Alexandria in space group Pna2_1, lies 6 meV per atom below the crystal."]}, "run_times": {"this_property": ["HSE06 single point (4 atoms, 32 k-points): 8 s on 16 vCPUs (AMD EPYC).", "r²SCAN DFPT permittivity and Born charges with their ground state (4 atoms, 245 k-points, 245-point k-mesh for the density and further k-points of its own for the field's response): 21 s on 4 vCPUs (AMD EPYC).", "pydefect, image-charge correction: 2 s on 4 vCPUs (AMD EPYC).", "HSE06 ΔSCF core-level binding energy from a ground state and a spin-polarised core-hole run (32 atoms, 4 k-points): 9.8 min on 16 vCPUs (AMD EPYC).", "r²SCAN+rVV10 single point (4 atoms, 32 k-points): 3 s on 4 vCPUs (AMD EPYC).", "r²SCAN single point (4 atoms, 32 k-points): 5 s on 4 vCPUs (AMD EPYC).", "r²SCAN ΔSCF core-level binding energy from a ground state and a spin-polarised core-hole run (32 atoms, 4 k-points): 38 s on 16 vCPUs (AMD EPYC).", "Together these used 2.8 vCPU-hours."]}}